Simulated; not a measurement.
{"formula": "Er2Cu2O5", "space_group": "Pna2_1", "property": "surface energy and band edges", "of": {"face": "(1 0 0)", "termination": "half a plane of O, with Cu at 0.65 Å, Er at 1.23 Å, half a plane of O at 1.59 Å, O at 2.11 Å, 2 O at 2.66 Å, Er at 3.00 Å, Cu at 3.33 Å, Cu at 3.58 Å, Er at 3.91 Å, 2 O at 4.25 Å, O at 4.80 Å, 2 O at 5.34 Å, Er at 5.68 Å, Cu at 6.02 Å, Cu at 6.26 Å, Er at 6.60 Å, 2 O at 6.93 Å, O at 7.48 Å, 2 O at 8.03 Å, Er at 8.36 Å, Cu at 8.69 Å, Cu at 8.95 Å, Er at 9.28 Å, 2 O at 9.62 Å and O at 10.16 Å beneath it as cut"}, "method": {"name": "r²SCAN on a slab, with HSE06 for the band edges that are marked so", "program": "our DFT code", "known_error": "Magnets with a gap are untested, and on ten faces of other crystals ionisation energies were on average 0.8 eV too low in r²SCAN and 0.4 eV off in HSE06, and up to 1.7 and 1.1 too low."}, "notes": ["The slab was started in the crystal's magnetic order, and no other was tried at the face.", "The band edges are the crystal's own, and leave out the face's states in the gap.", "The moments are sizes, for each element's outermost atoms, however deep those lie. Each is within a sphere whose radius is about 0.4 of its atom's shortest bond, so a change in that bond at the face changes the value by that alone.", "The cut isn't flat, but goes round some atoms.", "The cut breaks 9.4 Cu–O (1.92 Å) and 4.7 Er–O (2.20 Å) bonds per nm², for the two new faces together.", "The slab's atoms weren't shaken in DFT, so any distortion that orders the orbitals at the face may have been missed. In our tests with a U on six faces whose ions have a choice of orbitals, shaking lowered two surface energies, by 12 and 23%.", "The band edges leave out the 4f levels of Er, which may really lie in the gap and set the ionisation energy or the affinity.", "The slab is bare and stoichiometric. A learned potential (PET-OMat) chose its cut and starting positions, from which r²SCAN relaxed it, with its middle held. A reconstruction may have been missed.", "The remaining notes are on the crystal's structure and ground state.", "Er is calculated as trivalent, with its 4f electrons held in the core, so their moment and levels are left out. Its PAW file is pslibrary's, regenerated with an added f projector that was set by agreement with VASP.", "r²SCAN can choose the wrong magnetic order, or give one to a crystal that really has none."], "caution": "The crystal's structure or ground state is in some doubt; see the notes after the results.", "structure": {"cell": {"a": 10.733, "b": 3.448, "c": 12.366}, "sites": [["Er", "4a", 0.0428, 0.2192, 0], ["Er", "4a", 0.2075, 0.2184, 0.3287], ["Cu", "4a", 0.0113, 0.3426, 0.7169], ["Cu", "4a", 0.2381, 0.153, 0.6125], ["O", "4a", 0.0718, 0.2792, 0.5664], ["O", "4a", 0.0759, 0.7247, 0.3561], ["O", "4a", 0.1248, 0.3335, 0.1644], ["O", "4a", 0.1744, 0.7212, 0.9734], ["O", "4a", 0.1774, 0.215, 0.7635]], "relaxed_in": "r²SCAN", "starting_structure": "a measured one from the Crystallography Open Database", "slab": {"atoms": 72, "thickness_A": 21.5, "surface_cell": {"a": 3.45, "b": 12.37, "gamma": 90.0}}}, "values": {"surface_energy_J_per_m2": 1.34, "ionisation_energy_eV": 5.77, "electron_affinity_eV": 4.31, "ionisation_energy_hse06_eV": 6.71, "electron_affinity_hse06_eV": 3.09, "gap_at_face_eV": 0.91, "empty_surface_states_below_conduction_bottom_eV": 0.55, "tensile_surface_stress_averaged_over_directions_N_per_m": 0.3, "outer_atoms_move_out_from_slab_middle_A": {"O": -0.12}, "moment_within_spheres_of_topmost_atoms_μB": {"Cu": 0.54}, "their_moment_within_spheres_in_the_crystal_μB": {"Cu": 0.64}}, "ground_state": {"method": "r²SCAN", "program": "our DFT code", "energy_above_hull_meV_per_atom": 30, "magnetic_order_without_4f_moments": "antiferromagnetic"}, "notes_on_the_results": {"notes": ["The remaining notes are on the crystal's structure and ground state.", "Without a U, the gap in r²SCAN of a compound with moments on an open d shell can be several times too narrow."]}, "run_times": {"this_property": ["The learned potential PET-OMat, first guess at the structure, which DFT may not use (36 atoms): 9 s on 4 vCPUs (AMD EPYC).", "The learned potential PET-OMat, screening and relaxations of candidate slabs, 4 runs: from 2.1 min (at most 96 atoms, 1 face) to 7.1 min (at most 200 atoms, 8 faces) on 16 vCPUs (AMD EPYC), summing to 14 min.", "Our DFT code, r²SCAN single point, 18 runs (spin-polarised): from 32 s (36 atoms, 36 k-points) to 33 min (72 atoms, 64 k-points, cell with vacuum) on 16 vCPUs (Intel Xeon), summing to 2.1 h.", "Our DFT code, r²SCAN single point, 4 runs (108 atoms, 64 k-points, spin-polarised, cell with vacuum): 14 to 26 min each on 32 vCPUs (Intel Xeon), summing to 76 min.", "Our DFT code, r²SCAN relaxation in a fixed cell, 8 runs (spin-polarised, cell with vacuum): from 1.8 min (36 atoms, 10 k-points, 6 steps) to 12 min (144 atoms, 12 k-points, 5 steps) on 16 vCPUs (Intel Xeon), summing to 42 min.", "Our DFT code, r²SCAN relaxation in a fixed cell, 2 runs (108 atoms, 33 k-points, spin-polarised, cell with vacuum): 24 min (14 steps) and 50 min (13 steps) on 32 vCPUs (Intel Xeon).", "Our DFT code, r²SCAN single point with band energies, 3 runs (spin-polarised): from 50 s (36 atoms, 24 k-points, bands at 1 k-point) to 23 min (144 atoms, 15 k-points, bands at 14 k-points, cell with vacuum) on 16 vCPUs (Intel Xeon), summing to 34 min.", "Our DFT code, r²SCAN single point with band energies, 2 runs (108 atoms, 64 k-points, bands at 29 k-points, spin-polarised, cell with vacuum): 24 to 29 min each on 32 vCPUs (Intel Xeon).", "Our DFT code, HSE06 single point with band energies (36 atoms, 24 k-points, bands at 7 k-points, spin-polarised): 17 min on 32 vCPUs (Intel Xeon).", "Our DFT code, HSE06 single point (72 atoms, 6 k-points, spin-polarised, cell with vacuum): 2.0 h on 32 vCPUs (Intel Xeon).", "Our DFT code, HSE06 single point (36 atoms, 10 k-points, spin-polarised, cell with vacuum): 57 min on 16 vCPUs (Intel Xeon).", "Our DFT code, HSE06 single point, with its SCF unconverged (72 atoms, 12 k-points, spin-polarised, cell with vacuum): 53 min on 32 vCPUs (Intel Xeon).", "Our DFT code, HSE06 single point, unfinished, 2 runs (72 atoms, 12 k-points, spin-polarised, cell with vacuum): 5.0 to 7.5 h each on 32 vCPUs (Intel Xeon).", "Together these used 684 vCPU-hours.", "These runs were for 4 cuts of its faces together."]}}